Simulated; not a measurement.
{"formula": "MgZrAs", "space_group": "P4/nmm", "property": "Bader charges", "method": {"name": "r²SCAN, with Bader's analysis of the density", "program": "our DFT code", "known_error": "In our tests on over 100 crystals, our DFT code's and VASP's mean charges of an element differed by 0.01 e in the median, and by about 0.3 e at most, in perchlorates, where our DFT code's match a calculation with all the electrons."}, "notes": ["A Bader charge is not an oxidation state: in a salt it's usually smaller, and in an alloy it also counts how the atoms share the space.", "Our own script averages the atoms' charges, and gives any maximum of the density on a bond between two like atoms of a non-metal or metalloid to those atoms.", "Electrons between the atoms, as in an electride, count as an atom's unless the density has a maximum there."], "structure": {"origin_choice": 2, "cell": {"a": 3.883, "c": 7.709}, "sites": [["Mg", "2a", 0.75, 0.25, 0], ["Zr", "2c", 0.25, 0.25, 0.3505], ["As", "2c", 0.25, 0.25, 0.7036]], "relaxed_in": "r²SCAN", "starting_structure": "a calculated one from the Alexandria database"}, "values": {"mean_charges_e": {"Mg": 1.44, "Zr": 0.62, "As": -2.05}, "mean_basin_volumes_Å3": {"Mg": 6.9, "Zr": 22.2, "As": 29.0}}, "ground_state": {"method": "r²SCAN", "program": "our DFT code", "energy_above_hull_meV_per_atom": 120, "magnetic_order": "none"}, "run_times": {"this_property": ["Our DFT code, r²SCAN single point with Bader charges (6 atoms, 810 k-points): 34 s on 4 vCPUs (Intel Xeon)."]}}